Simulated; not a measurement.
{"formula": "YZr2F11", "space_group": "Ibam", "property": "lattice thermal conductivity", "of": {"temperature_K": 600}, "method": {"name": "the phonons' Boltzmann equation with three-phonon, four-phonon and isotope scattering, and wave-like tunnelling between branches, on forces from r²SCAN", "program": "The DFT code, phono3py 4.13 and FourPhonon 1.3, with our own scripts for the force constants", "known_error": "In our tests near 300 K, some in PBEsol, crystals that were too anharmonic for this method or had imaginary modes came out at 0.3 to 4 times the measured value."}, "notes": ["The crystal is taken as perfectly ordered, and any mixing of its elements on one kind of site, as in a solid solution, would usually lower the conductivity, and greatly if their masses differ widely.", "An element's sites are numbered in the order in which the structure lists them.", "Wavevectors q are in the reciprocal axes of the conventional cell.", "The remaining notes are on the crystal's structure and ground state.", "The gap of a halide in r²SCAN is typically 25 to 35% too narrow, by our tests."], "caution": "Some of these results are doubtful; see the notes after them.", "structure": {"cell": {"a": 7.747, "b": 9.923, "c": 10.594}, "sites": [["Y", "4a", 0, 0, 0.25], ["Zr", "8j", 0.1369, 0.3184, 0], ["F", "4d", 0.5, 0, 0], ["F", "8j", 0.1286, 0.7174, 0], ["F", "16k", 0.101, 0.1804, 0.14], ["F", "16k", 0.2286, 0.0752, 0.3671]], "relaxed_in": "r²SCAN", "starting_structure": "a calculated one from the Alexandria database"}, "values": {"conductivity_W_per_m_K": null}, "ground_state": {"method": "r²SCAN", "program": "dft", "energy_above_hull_meV_per_atom": 9, "magnetic_order": "none"}, "notes_on_the_results": {"notes": ["The conductivity isn't settled, since at 600 K the calculated widths of its phonons are on average 16.2% of their frequencies, counting none as over 100%, and we trust this perturbation theory only up to 8%. Without four-phonon scattering, whose calculated rates are unsure once they are so high, the mean width would be 10.1%. The fitted force constants give no imaginary phonon.", "The solution itself came to 1.08 W/(m K), as a mean over directions. That and the figures below may be far off, and count as no values. In our tests, crystals that were too anharmonic mostly came out at 0.4 to 0.9 times their measured conductivities, but CuI at 4 times. The force constants were fitted to the forces in 50 randomly displaced supercells, with Born charges found by perturbation theory with r²SCAN.", "By direction, the solution came to 1.26 W/(m K) along a, 1.19 along b and 0.78 along c.", "The heat capacity is 2.72 MJ/(m³ K). In displacements as large as classical thermal motion's, the cubic forces are 23% of the harmonic ones. The strongest bonds set that figure, which says little of a loosely held atom. Over all the modes, most of which carry little heat, the phonons' widths are on average 16.2% of their frequencies, and would be 10.1% without four-phonon scattering. Four-phonon collisions make 34% of the scattering of those that carry the heat.", "Half of the heat is carried by phonons below 99 cm⁻¹, and nine tenths below 315, in a spectrum that reaches 665. Half is carried by free paths of over 0.47 nm, in modes that hold 4.7% of the heat capacity. Half is carried by phonons that are faster than 1.9 km/s, and half by those that live longer than 0.26 ps. These medians follow whichever modes still carry the heat, so more scattering can raise them.", "By frequency, in steps of 50 cm⁻¹ from zero, the shares of the heat are 25, 25, 13, 10, 8, 6, 3, 1, 1 and 3%, with 4% above 500. By branch, counted from the lowest at each wavevector, the first 6 carry 7, 12, 10, 4, 3 and 6%, and the other 78 together 58%.", "These are the 8 modes with the largest shares of the heat on this mesh of 250 wavevectors, each with its number of equivalent wavevectors, its frequency, speed and lifetime, and their joint share: branch 2 at q = (0, 0, 1/5), ×2, 23 cm⁻¹, 3.7 km/s, 10 ps, 6.4%; branch 1 at q = (0, 1/5, 1/5), ×4, 28 cm⁻¹, 3.0 km/s, 4.3 ps, 3.3%; branch 3 at q = (1/5, 1/5, 0), ×4, 43 cm⁻¹, 3.7 km/s, 1.7 ps, 2.5%; branch 3 at q = (1/5, 0, 0), ×2, 36 cm⁻¹, 4.2 km/s, 1.5 ps, 1.8%; branch 6 at q = (1/5, 0, 0), ×2, 62 cm⁻¹, 6.6 km/s, 0.57 ps, 1.7%; branch 2 at q = (1/5, 0, 1/5), ×4, 37 cm⁻¹, 2.8 km/s, 1.5 ps, 1.3%; branch 1 at q = (0, 1/5, 0), ×2, 23 cm⁻¹, 3.3 km/s, 2.3 ps, 1.2%; branch 3 at q = (0, 0, 1/5), ×2, 34 cm⁻¹, 5.2 km/s, 0.85 ps, 1.1%. The modes nearest Γ also stand for the longer waves that the mesh misses, so their shares, and those of the lowest frequencies, depend on the mesh. The four-phonon rates are sampled at random, so the lifetime and share of a mode that is scattered mostly that way can be far off.", "It would be 27% higher without four-phonon scattering, the same with one isotope of each element, and the same by relaxation times, which treat every collision as resisting the flow. Tunnelling between modes gives 75% of it, or 0.81 W/(m K), which is left out of the shares of the heat above. Our own correction for the longest sound waves, which phono3py's mesh samples poorly, gives 2% of the conductivity. In grains of 100 nm, whose walls scatter every phonon, it is 1.07 W/(m K), or 99% as much. That includes 0.81 W/(m K) of tunnelling, which was calculated again with the walls' scattering added to the modes' widths. Of the heat in those grains, tunnelling aside, half is carried below 104 cm⁻¹ and nine tenths below 319, and the lowest three branches carry 26%. With tunnelling, the conductivity within such a grain is 1.26 W/(m K) along a, 1.18 along b and 0.76 along c. Tunnelling isn't calculated again for the mean values without four-phonon scattering and with one isotope of each element, but is held at 0.81 W/(m K).", "By the fitted force constants, the lowest optical mode at Γ is 26 cm⁻¹, with 94% of its kinetic energy on F (60% on F3 and 19% on F4); and the lowest mode of the waves that double the cell, at q = (1/2, 1/2, 0), is 35 cm⁻¹, with 94% of its kinetic energy on F (36% on F3 and 26% on F1). Under 40 cm⁻¹ the fit can be off by tens of cm⁻¹, and can hide a weak instability. A mode can be low because its atoms are heavy, so these shares needn't show which atom is held most loosely.", "At 600 K its phonons are strongly damped. Heat then also shifts their frequencies, which is left out, and can change the value by a third or more.", "A separate calculation of its harmonic spectrum, by frozen waves, found no imaginary mode at its own wavevectors."]}, "run_times": {"this_property": ["Drawing of randomly displaced supercells: 2 s on 4 vCPUs (AMD EPYC).", "r²SCAN single point, 54 runs: from 8 s (84 atoms, 4 k-points) to 45 s (140 atoms, 2×2×2 k-mesh) on 16 vCPUs (AMD EPYC), summing to 13 min.", "r²SCAN DFPT permittivity and Born charges with their ground state (28 atoms, 3×3×3 k-mesh, further k-points of its own for the field's response): 17 s on 16 vCPUs (AMD EPYC).", "phono3py and FourPhonon, phonon Boltzmann transport with three-phonon scattering and randomly sampled four-phonon processes, after a fit of force constants to given forces (28 atoms, 250 three-phonon q-points): 5.4 min on 16 vCPUs (AMD EPYC).", "Together these used 5.0 vCPU-hours."]}}